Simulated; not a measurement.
{"formula": "Zr4NiZn", "space_group": "I422", "property": "Bader charges", "method": {"name": "r²SCAN, with Bader's analysis of the density", "program": "our DFT code", "known_error": "In our tests on over 100 crystals, our DFT code's and VASP's mean charges of an element differed by 0.01 e in the median, and by about 0.3 e at most, in perchlorates, where our DFT code's match a calculation with all the electrons."}, "notes": ["A Bader charge is not an oxidation state: in a salt it's usually smaller, and in an alloy it also counts how the atoms share the space.", "Our own script averages the atoms' charges, and gives any maximum of the density on a bond between two like atoms of a non-metal or metalloid to those atoms.", "Electrons between the atoms, as in an electride, count as an atom's unless the density has a maximum there."], "structure": {"cell": {"a": 6.709, "c": 5.097}, "sites": [["Zr", "8j", 0.3414, 0.8414, 0.25], ["Ni", "2a", 0, 0, 0], ["Zn", "2b", 0, 0, 0.5]], "relaxed_in": "r²SCAN", "starting_structure": "a calculated one from the Alexandria database"}, "values": {"mean_charges_e": {"Zr": 0.68, "Ni": -1.44, "Zn": -1.27}, "mean_basin_volumes_Å3": {"Zr": 19.2, "Ni": 19.1, "Zn": 18.9}}, "ground_state": {"method": "r²SCAN", "program": "our DFT code", "energy_above_hull_meV_per_atom": 41, "magnetic_order": "none"}, "run_times": {"this_property": ["Our DFT code, r²SCAN single point with Bader charges (6 atoms, 768 k-points): 29 s on 4 vCPUs (AMD EPYC)."]}}